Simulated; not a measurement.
{"formula": "AgZn4Al", "space_group": "F-43m", "property": "orbital make-up of the electronic states", "method": {"name": "r²SCAN, with Löwdin's projections of the states", "program": "our DFT code", "known_error": "In our tests on 61 crystals, our DFT code and VASP agreed within 0.05 eV on a centre and 1 point on a share nine times in ten, but another choice of orbitals often changes a share by 10 to 60% of itself, and typically moves a centre by 0.1 eV, or by 0.3 for an early metal's d and 0.7 for a metal's p."}, "notes": ["Our DFT code projects the states on free atoms' orbitals, made orthogonal by Löwdin's method, and our own script averages over energy, so counts and shares are approximate.", "A shell's centre is the mean energy of the middle 80% of its filled states, over all its element's atoms, and its marks are the means around their 10% and 90% points. Its count includes its share of the bonds, so a formally empty shell has one too.", "In our tests against measurement (in arXiv:1505.05245 and arXiv:2007.11150), r²SCAN put the d states of Zn and Cd 1.6 to 3.2 eV too high.", "Energies are from the Fermi level, and states are counted down to −12 eV, or −17 for Zn 3d and Al 3p. A shell may have gaps between its marks, so its centre is a mean and needn't be a level. Weight in a distant band can pull a mark far out, and the centre too.", "Densities of states are of both spins, and are converged to about 5%, except beside narrow peaks and in dips. Those at the Fermi level are averaged over about 0.1 eV, so beside a steep edge they take in its tail."], "caution": "Some of these results are doubtful; see the notes after them.", "values": {"filled_shells": {"Ag 4d": {"electrons_per_atom": 9.8, "centre_eV": -5.46, "lower_mark_eV": -6.6, "upper_mark_eV": -4.4}, "Zn 3d": {"electrons_per_atom": 10.0, "centre_eV": -8.35, "lower_mark_eV": -9.0, "upper_mark_eV": -7.7}, "Al 3p": {"electrons_per_atom": 3.2, "centre_eV": -4.11, "lower_mark_eV": -8.6, "upper_mark_eV": -1.1}}, "states_at_the_fermi_level_per_eV_per_atom": 0.23, "mean_states_per_eV_per_atom_in_ranges_from_the_fermi_level": {"−1.5 to 0 eV": 0.21, "−0.3 to 0 eV": 0.27, "0 to 0.3 eV": 0.22, "0 to 1.5 eV": 0.29}, "shares_at_the_fermi_level_percent": {"Al 3p": 17, "Ag 4d": 3, "Zn 3d": 2, "the rest": 77}, "states_at_the_fermi_level_per_eV_per_atom_of_its_element": {"Ag 4d": 0.044, "Zn 3d": 0.008, "Al 3p": 0.24}}, "structure": {"cell": {"a": 7.132}, "sites": [["Ag", "4a", 0, 0, 0], ["Zn", "16e", 0.6251, 0.6251, 0.6251], ["Al", "4c", 0.25, 0.25, 0.25]], "relaxed_in": "r²SCAN", "starting_structure": "a calculated one from the Alexandria database"}, "ground_state": {"method": "r²SCAN", "program": "our DFT code", "energy_above_hull_meV_per_atom": 82, "magnetic_order": "none"}, "notes_on_the_results": {"notes": ["Within 1.5 eV of the Fermi level the density of states, per eV and atom and averaged over about 0.1 eV, is highest (0.34) at +1.10 eV. Within 1.5 eV of the Fermi level it is lowest (0.100) at −1.00 eV.", "The rest of the states lies in shells that aren't named, such as most elements' outer s, or in no orbital, as between the atoms. At the Fermi level it is so large that the named shells are a poor description. Most metals' empty p shells aren't projected on, so their neighbours' counts and shares take in part of that weight."]}, "run_times": {"this_property": ["Our DFT code, r²SCAN single point with density of states (6 atoms, 9×9×9 k-mesh, 16×16×16 k-mesh for the density of states): 43 s on 4 vCPUs (Intel Xeon)."]}}